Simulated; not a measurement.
{"formula": "FeNi3", "space_group": "I4/mmm", "property": "electric field gradients and quadrupole couplings", "method": {"name": "r²SCAN", "program": "our DFT code", "known_error": "In our tests on 74 crystals, none a known magnet or with a U, 83 quadrupole couplings lay typically 10% from the measured ones, but small ones can be far off, and in four salts with nearly degenerate d orbitals Fe's Mössbauer splittings were mostly 1.6 to 3 times too large."}, "notes": ["The gradients are for atoms at rest. Vzz is the tensor's principal value of largest size. A coupling is the size of eQVzz/h, for the isotope's tabulated quadrupole moment Q (Stone, IAEA, INDC(NDS)-0833, 2021). A site's number counts its element's sites in the structure's order.", "The gradients are those of the magnetic state, whose order, uneven filling of the orbitals or slight distortion can give a site a gradient or an asymmetry that the structure's symmetry forbids. Where it makes a site's atoms differ, the largest is given. An NQR line leaves out the hyperfine field of that order, which would split it.", "The remaining notes are on the crystal's structure and ground state.", "r²SCAN puts the magnetic metals Cr, Fe and Co too low in energy beside many of their compounds, so one that has been made can seem unstable, most of all where that element is among its competing phases.", "r²SCAN can give a metal moments that are too large, or that the real one lacks, and can choose the wrong order."], "caution": "Some of these results are doubtful; see the notes after them.", "values": {"sites": {"Fe": {"Vzz_1e21_V_per_m2": -1.09, "asymmetry": 0.0}, "Ni1": {"Vzz_1e21_V_per_m2": -0.03}, "Ni2": {"Vzz_1e21_V_per_m2": -1.52, "asymmetry": 0.0, "Vzz_axis": "along c", "isotope": "61Ni", "quadrupole_coupling_size_MHz": 5.96, "highest_NQR_line_MHz": 2.98}}}, "structure": {"cell": {"a": 3.514, "c": 7.02}, "sites": [["Fe", "2a", 0, 0, 0], ["Ni", "2b", 0, 0, 0.5], ["Ni", "4d", 0, 0.5, 0.25]], "relaxed_in": "r²SCAN", "starting_structure": "a calculated one from the Materials Project"}, "ground_state": {"method": "r²SCAN", "program": "our DFT code", "energy_above_hull_meV_per_atom": 32, "magnetic_order": "ferromagnetic"}, "notes_on_the_results": {"notes": ["At Ni1, a coarser mesh of k-points changes the gradient by 21%.", "By Löwdin's projections, Ni1's d orbitals hold 8.82 electrons, and dxy + dx²−y² − (dxz + dyz)/2 − dz² is +0.02, with z along the axis of Vzz; Ni2's d orbitals hold 8.82 electrons, and dxy + dx²−y² − (dxz + dyz)/2 − dz² is −0.05, with z along the axis of Vzz. These counts move charge from anions to cations, so they compare only between sites with like neighbours, and to about 0.03 electron. A positive imbalance makes Vzz more positive, but uneven p orbitals, which aren't counted, often outweigh it.", "The gradient at Ni1 and Ni2 is less sure than the known error says. In our repeats of gradients over 0.3 × 10²¹ V/m² that passed our other checks, our DFT code's and VASP's sizes differed by over a quarter at 17 of 48 sites of Ni and 12 of 44 of Ir, against 4% of all others.", "At Fe, a coarser mesh of k-points may change the gradient by up to a quarter, or by 0.04 × 10²¹ V/m² where it is small.", "At Ni1 the asymmetry comes out as 0.00, with Vzz along c, and 61Ni's coupling and highest NQR line as 0.122 and 0.061 MHz. Only Vzz is given as a value, and it shows only that the gradient is near zero, since in a metal so small a one may be mostly the k-mesh's noise.", "The remaining notes are on the crystal's structure and ground state.", "The crystal lies 32 meV per atom above another structure of this formula, a measured one (COD 9013941) in space group Pm-3m."]}, "run_times": {"this_property": ["Our DFT code, r²SCAN single point with electric field gradients, 2 runs (4 atoms, spin-polarised): 34 s (9,216 k-points) and 83 s (25,725 k-points) on 16 vCPUs (AMD EPYC).", "Our DFT code, r²SCAN single point (4 atoms, 4,800 k-points, spin-polarised): 99 s on 4 vCPUs (AMD EPYC).", "Together these used 38 vCPU-minutes."]}}